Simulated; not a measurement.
{"material": "P4₂/mnm TiO₂(110), distorted by relaxation, on Pm-3m NiAl(110)", "what": "A dielectric film's permittivity, and the inverse capacitance of its ideal interface, calculated in r²SCAN+rVV10", "check_against_measurements": "The interface capacitance from this method failed its check against measurements, so it is only an ideal, abrupt interface's and shouldn't be taken for a real device's. On six measured capacitors it did worse than guessing, being about 60 m²/F too low for two of amorphous Al₂O₃, for which sapphire stood in, and from 7 too low to 9 too high for the others. The permittivities were far better than guessing, but also missed the bars that were set beforehand: the static one through a few crystals with soft modes, and the electronic one narrowly.", "cell": {"method": "Both lattices are from r²SCAN+rVV10 in VASP, and the electrode is strained to fit the film. This is the pair's smallest fit, whose faces needn't be those that would grow. The learned potential PET-MAD, with D3's dispersion, relaxed 32 placings and chose the endings and how the two lie. r²SCAN+rVV10 in our DFT code then relaxed the stack to 0.01 eV/Å, within any symmetry that it nearly had, and with the electrode's last 3 Å held where that potential left it. The DFT runs have no spin. It wasn't searched for unstable modes, and nothing tests whether the two would react.", "film": {"bulk_lattice_lengths_A": [4.587, 4.587, 2.957], "atoms": 126, "thickness_between_outer_atoms_A": 22.4, "plane_at_the_interface_before_relaxing": "3 O"}, "electrode": {"bulk_lattice_lengths_A": [2.857, 2.857, 2.857], "atoms": 50, "thickness_between_outer_atoms_A": 8.3, "plane_at_the_interface_before_relaxing": "5 Ni and 5 Al", "strain_in_the_plane": "+3.5% and −3.7%"}, "shortest_distance_across": "1.80 Å, from the electrode's Al to the film's O"}, "warnings": ["Some of these results are doubtful; see the notes after them."], "with_frozen_ions": {"method": "r²SCAN+rVV10, with electrons and then holes drawn in by a charged sheet over the film. The ions are frozen.", "program": "our DFT code", "no_value": "The gate changed the filling of the film's own levels by more than our limit, which is 2% of the added carriers, with both electrons and holes. That says nothing of a real stack's leakage, since this functional's gaps are too narrow and the levels may belong to the film's cut faces."}, "bulk_crystal": {"method": "The dielectric response of the film's bulk crystal in r²SCAN+rVV10, along the film's normal, at 0 K and in a fixed cell", "program": "our DFT code", "known_error": "Against measurements, the electronic value was 5% too high on average (41 crystals). The static one was a median of 5% off (43), but up to 60% too high where a mode is soft, and over three times too high in rutile.", "warnings": ["Some of these results are doubtful; see the notes after them."], "pressure_at_this_lattice_GPa": -1.0, "static_permittivity": 311.0, "electronic_permittivity": 6.61, "notes_on_the_results": {"warnings": ["The static dielectric tensor may be off by 0.2% because a polar mode is soft. Rerun with .accuracy('high') and without any SCF tolerance, then compare the two tensors."]}}, "structure": {"about": "As relaxed above. The first 126 atoms are the film's.", "cell_in_the_plane_A": [[2.957, 0.0], [0.0, 19.463]], "symbols": "O Ti Ti O O O O Ti Ti O O O O Ti Ti O O O O Ti Ti O O O O Ti Ti O O O O Ti Ti O O O O Ti Ti O O O O Ti Ti O O O O Ti Ti O O O O Ti Ti O O O O Ti Ti O O O O Ti Ti O O O O Ti Ti O O O O Ti Ti O O O O Ti Ti O O O O Ti Ti O O O O Ti Ti O O O O Ti Ti O O O O Ti Ti O O O O Ti Ti O O O O Ti Ti O O O Ni Al Ni Al Ni Al Ni Al Ni Al Ni Al Ni Al Ni Al Ni Al Ni Al Ni Al Ni Al Ni Al Ni Al Ni Al Ni Al Ni Al Ni Al Ni Al Ni Al Ni Al Ni Al Ni Al Ni Al Ni Al", "positions_A": "0.03 3.25 38.03; 0.03 0.00 36.54; 1.51 3.25 36.98; 1.51 5.27 36.87; 1.51 1.22 36.88; 0.03 3.24 35.49; 2.98 19.47 34.75; 0.03 3.25 33.67; 1.51 19.46 33.36; 1.51 1.96 33.49; 1.51 4.53 33.49; 0.03 0.00 32.19; 0.03 3.25 31.48; 0.03 0.00 30.13; 1.51 3.25 30.31; 1.51 5.23 30.19; 1.51 1.27 30.21; 0.03 3.24 28.93; 0.03 0.01 28.22; 0.03 3.25 27.06; 1.51 0.00 26.94; 1.51 1.98 26.93; 1.51 4.52 26.93; 0.03 0.00 25.67; 0.03 3.25 24.93; 0.03 0.00 23.74; 1.50 3.25 23.74; 1.50 5.22 23.66; 1.51 1.28 23.68; 0.02 3.25 22.37; 0.03 0.03 21.71; 2.98 3.25 20.49; 1.51 19.47 20.52; 1.50 1.98 20.38; 1.50 4.52 20.36; 0.03 0.03 19.14; 2.97 3.22 18.32; 2.98 19.45 17.33; 1.56 3.24 17.13; 1.46 5.24 17.09; 1.50 1.27 16.98; 2.89 3.43 15.69; 0.03 9.73 38.03; 0.03 6.49 36.53; 1.51 9.73 36.98; 1.51 11.75 36.88; 1.51 7.71 36.87; 0.03 9.73 35.49; 2.98 6.49 34.74; 0.03 9.73 33.67; 1.51 6.49 33.34; 1.51 8.45 33.49; 1.51 11.02 33.49; 0.03 6.49 32.17; 0.03 9.73 31.48; 0.03 6.49 30.11; 1.51 9.73 30.31; 1.51 11.71 30.21; 1.51 7.75 30.19; 0.03 9.74 28.93; 0.03 6.49 28.20; 0.03 9.73 27.06; 1.50 6.49 26.91; 1.51 8.46 26.93; 1.51 11.00 26.93; 0.02 6.49 25.64; 0.03 9.73 24.93; 0.02 6.49 23.71; 1.50 9.73 23.74; 1.51 11.70 23.68; 1.50 7.76 23.66; 0.02 9.73 22.37; 0.01 6.49 21.68; 0.02 9.73 20.49; 1.49 6.49 20.48; 1.50 8.46 20.36; 1.50 11.00 20.38; 2.96 6.49 19.12; 2.97 9.76 18.32; 2.96 6.49 17.30; 1.56 9.74 17.13; 1.50 11.71 16.98; 1.46 7.74 17.09; 2.89 9.54 15.69; 0.03 16.22 38.04; 0.03 12.98 36.54; 1.51 16.22 36.99; 1.51 18.24 36.88; 1.51 14.20 36.88; 0.03 16.22 35.50; 2.98 12.97 34.75; 0.03 16.22 33.68; 1.51 12.98 33.36; 1.51 14.93 33.50; 1.51 17.51 33.50; 0.03 12.98 32.19; 0.03 16.22 31.50; 0.03 12.98 30.13; 1.51 16.22 30.32; 1.51 18.20 30.21; 1.51 14.24 30.21; 0.03 16.22 28.95; 0.03 12.97 28.22; 0.03 16.22 27.07; 1.51 12.98 26.94; 1.51 14.95 26.96; 1.51 17.50 26.96; 0.03 12.98 25.67; 0.03 16.22 24.98; 0.03 12.97 23.74; 1.51 16.22 23.77; 1.51 18.20 23.69; 1.51 14.24 23.69; 0.04 16.22 22.43; 0.03 12.95 21.71; 0.04 16.22 20.54; 1.51 12.98 20.52; 1.52 14.93 20.45; 1.52 17.51 20.45; 0.03 12.95 19.14; 0.08 16.22 18.51; 2.98 12.99 17.33; 1.54 16.22 17.28; 1.52 18.22 17.14; 1.52 14.22 17.14; 0.11 16.22 15.99; 1.92 2.60 6.17; 0.44 0.65 6.00; 1.92 0.65 8.11; 0.44 2.60 8.06; 1.92 2.62 10.07; 0.45 0.67 10.06; 1.94 0.69 12.01; 0.47 2.62 12.08; 2.02 2.49 13.96; 0.48 0.58 14.04; 1.92 18.17 6.17; 0.44 16.22 6.00; 1.92 16.22 8.11; 0.44 18.17 8.06; 1.92 18.17 10.05; 0.44 16.22 10.08; 1.92 16.22 12.11; 0.45 18.17 12.02; 1.93 18.18 13.87; 0.40 16.22 14.22; 1.92 14.27 6.17; 0.44 12.33 6.00; 1.92 12.33 8.11; 0.44 14.27 8.06; 1.92 14.28 10.05; 0.45 12.31 10.06; 1.94 12.29 12.01; 0.45 14.27 12.02; 1.93 14.26 13.87; 0.48 12.40 14.04; 1.92 10.38 6.17; 0.44 8.44 6.00; 1.92 8.44 8.11; 0.44 10.38 8.06; 1.92 10.36 10.07; 0.44 8.42 10.12; 1.89 8.43 12.20; 0.47 10.36 12.08; 2.02 10.49 13.96; 0.35 8.39 14.29; 1.92 6.49 6.17; 0.44 4.54 6.00; 1.92 4.54 8.11; 0.44 6.49 8.06; 1.91 6.49 10.11; 0.44 4.56 10.12; 1.89 4.55 12.20; 0.41 6.49 12.11; 1.85 6.49 14.02; 0.35 4.59 14.29"}, "notes_on_the_results": {"warnings": ["In the film's middle, bonds have changed by 0.04 Å rms and the spacing by +0.5%. So it is no longer quite the named crystal."]}, "run_times": ["structure search with the learned potential PET-MAD and D3 (176 atoms): 247 s on 16 vCPUs (AMD EPYC).", "r²SCAN+rVV10 relaxation of the stack in our DFT code (176 atoms): 2,589 s on 16 vCPUs (Intel Xeon).", "r²SCAN+rVV10 gating of the stack with frozen ions in our DFT code, 2 runs (176 atoms): 764 to 772 s each on 32 vCPUs (AMD EPYC).", "r²SCAN+rVV10 dielectric response of the bulk crystal in our DFT code (6 atoms): 30 s on 16 vCPUs (Intel Xeon)."]}